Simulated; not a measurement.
{"formula": "Ag3(SO4)Cl", "space_group": "P-43m", "property": "refractive index and optical absorption", "method": {"name": "r²SCAN by independent particles, moved to HSE06's gap, without excitons, local fields, phonons or spin–orbit coupling", "program": "dft", "known_error": "In our tests on 54 crystals with direct gaps over 1.2 eV, it missed the refractive index measured below the gap by 3% on average, while Abbe numbers were about a quarter too high, and absorption near the edge was often only half the measured."}, "notes": ["The onsets share the error of HSE06's gap. In our tests on 80 compounds of Cu or Ag, HSE06 missed the measured gap by 0.35 eV on average, and was usually too narrow.", "Coordinates of k are in the reciprocal axes of the conventional cell.", "The remaining notes are on the crystal's structure and ground state.", "r²SCAN puts Cu's and Ag's filled d levels too high, so such a compound's gap is typically 0.8 to 1.5 eV too narrow, and can close."], "caution": "Some of these results are doubtful; see the notes after them.", "structure": {"cell": {"a": 5.192}, "sites": [["Ag", "3c", 0, 0.5, 0.5], ["S", "1a", 0, 0, 0], ["Cl", "1b", 0.5, 0.5, 0.5], ["O", "4e", 0.1656, 0.1656, 0.1656]], "relaxed_in": "r²SCAN", "starting_structure": "a calculated one, made by putting other elements into a structure from the Materials Project or the Crystallography Open Database and relaxing it with the learned potential PET-OMat"}, "values": {"refractive_index_at_long_wavelengths": 1.87, "electronic_permittivity": 3.5, "refractive_index_at_589_nm": 1.9, "abbe_number": 37, "onset_of_direct_absorption_at_1_per_μm_eV": 4.54, "onset_above_band_gap_eV": 1.7, "onset_of_direct_absorption_at_10_per_μm_eV": 5.11, "direct_absorption_at_589_nm_per_μm": 0, "efficiency_of_an_ideal_solar_cell_0.5_μm_thick_by_direct_absorption_percent": 0.0}, "ground_state": {"method": "r²SCAN", "program": "dft", "energy_above_hull_meV_per_atom": 34, "magnetic_order": "none"}, "notes_on_the_results": {"notes": ["Every transition is moved up by 1.31 eV, which makes the least direct gap 4.37 eV, as in HSE06. The band gap in HSE06 is 2.84 eV, and without phonons nothing is absorbed between the two.", "The transition across r²SCAN's least direct gap, at a point near k = (0.07, 0, 0), is weak: its Kane energy 2|p|²/m is 0.04 eV, as a mean over polarisations. That is summed over the 2 transitions within about 0.03 eV of the lowest. The first transition at that point whose mean Kane energy is 1 eV or more lies 2.14 eV higher.", "Up to 11 eV, the mean ε₂, smoothed by 0.1 eV, has peaks of 0.95 at 5.3 eV, 3.9 at 7.1 eV, 3.5 at 9.2 eV and 4.4 at 10.6 eV.", "Sunlight (AM1.5G) offers 2.8 mA/cm² above the band gap of 2.84 eV, of which a film 500 nm thick on a mirror, with no reflection at its front, absorbs 0.0 by direct transitions. With only the radiative loss of a perfect absorber with that gap, a film's efficiency would be 0.0%. With so indirect a gap a real film also absorbs with a phonon's help, as silicon does, and could be far more efficient.", "Spin–orbit coupling, which is left out, narrows the band gap by 0.07 eV, and may move the onsets by as much."]}, "run_times": {"this_property": ["HSE06 single point with band energies (9 atoms, 54 k-points, bands at 2 k-points): 15 s on 16 vCPUs (Intel Xeon).", "r²SCAN single point with independent-particle optics (9 atoms, 128 k-points, 77 bands, k·p interpolation between the k-points): 27 s on 4 vCPUs (Intel Xeon).", "r²SCAN single point with independent-particle optics (9 atoms, 128 k-points, 1 k-point for the optics, 16 empty bands): 11 s on 4 vCPUs (Intel Xeon).", "Together these used 6.5 vCPU-minutes."]}}